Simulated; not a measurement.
{"formula": "CsGdZnSe3", "space_group": "Cmcm", "property": "lattice thermal conductivity", "of": {"temperature_K": 300}, "method": {"name": "the phonons' Boltzmann equation with three-phonon, four-phonon and isotope scattering but none by spins, and wave-like tunnelling between branches, on forces from r²SCAN+rVV10", "program": "The DFT code, phono3py 4.13 and FourPhonon 1.3, with our own scripts for the force constants", "known_error": "In our test of r²SCAN near 300 K on 44 crystals that are bonded in three dimensions, it lay typically 13% above single crystals' measured values and 50% above polycrystals', and one in ten was off by a factor of 2. None of those was a metal or a magnet, or held hydrogen."}, "notes": ["The conductivity is a mean over directions, for the perfect lattice as it is at 0 K, whether or not that survives to this temperature.", "The force constants were fitted to the forces in 58 randomly displaced supercells, with Born charges found by perturbation theory with PBEsol, on the crystal as relaxed in that.", "The strongest bonds set the cubic forces' share, which says little of a loosely held atom.", "The carriers' medians are weighted by the heat that each mode carries, and that of the free path needn't be the product of the other two. These medians follow whichever modes still carry the heat, so more scattering can raise them.", "The carriers' speed along a direction is only its part that way, and the figures that name no direction are of the mean.", "Branches are counted from the lowest at each wavevector.", "The phonons' mesh has 750 wavevectors, and a listed mode's share of the heat is that of all its equivalent wavevectors together. The modes nearest Γ also stand for the longer waves that the mesh misses, so their shares, and those of the lowest frequencies, depend on the mesh.", "Tunnelling between branches is in the conductivity, and is left out of the shares of the heat and of the medians.", "An element's sites are numbered in the order in which the structure lists them.", "The heat capacity and the diffusivity too are the vibrations' alone.", "Wavevectors q are in the reciprocal axes of the conventional cell. After ≡ comes the shortest equivalent one.", "The remaining notes are on the crystal's structure and ground state.", "The gap in r²SCAN+rVV10 is typically 20 to 30% too narrow, by our tests.", "r²SCAN+rVV10 can choose the wrong magnetic order, or give one to a crystal that really has none."], "caution": "Some of these results are doubtful; see the notes after them.", "values": {"conductivity_W_per_m_K": 1.5, "conductivity_by_axis_W_per_m_K": {"a": 2.5, "b": 0.67, "c": 1.3}, "isotopically_pure_conductivity_W_per_m_K": 1.5, "conductivity_in_100_nm_grains_W_per_m_K": 1.2, "conductivity_by_axis_within_one_100_nm_grain_W_per_m_K": {"a": 1.9, "b": 0.49, "c": 1.1}, "frequency_below_which_heat_is_carried_in_100_nm_grains_cm-1": {"50%": 45, "90%": 137}, "percent_of_heat_by_the_lowest_three_branches_in_100_nm_grains": 43, "lattice_thermal_diffusivity_mm2_per_s": 1.1, "isochoric_heat_capacity_MJ_per_m3_K": 1.33, "heat_carriers": {"median_free_path_nm": 15, "median_speed_km_per_s": 1.5, "median_lifetime_ps": 11, "percent_of_heat_capacity_that_carries_half_the_heat": 2.3}, "heat_carriers_along_the_best_direction": {"median_speed_km_per_s": 1.3, "median_lifetime_ps": 10, "percent_of_heat_capacity_that_carries_half_the_heat": 1.8}, "heat_carriers_along_the_worst_direction": {"median_speed_km_per_s": 0.91, "median_lifetime_ps": 15, "percent_of_heat_capacity_that_carries_half_the_heat": 0.34}, "frequency_below_which_heat_is_carried_cm-1": {"50%": 40, "90%": 103}, "percent_of_heat_by_frequency_cm-1": {"0 to 20": 21, "20 to 40": 30, "40 to 60": 24, "60 to 80": 9, "80 to 100": 6, "100 to 120": 2, "120 to 140": 2, "140 to 160": 2, "160 to 180": 2, "over 180": 3}, "percent_of_heat_by_branch": {"1": 13, "2": 16, "3": 23, "4": 10, "5": 6, "6": 3, "7 to 36": 28}, "modes_that_carry_the_most_heat": [{"branch": 3, "at": "q = (1/15, 0, 0)", "equivalent_wavevectors": 2, "frequency_cm-1": 19, "speed_km_per_s": 3.4, "lifetime_ps": 76, "percent_of_heat": 3.8}, {"branch": 3, "at": "q = (0, 1/5, 0)", "equivalent_wavevectors": 2, "frequency_cm-1": 11, "speed_km_per_s": 2.5, "lifetime_ps": 87, "percent_of_heat": 1.7}, {"branch": 2, "at": "q = (0, 0, 1/5)", "equivalent_wavevectors": 2, "frequency_cm-1": 13, "speed_km_per_s": 2.0, "lifetime_ps": 79, "percent_of_heat": 1.6}, {"branch": 3, "at": "q = (1/15, 1/5, 0)", "equivalent_wavevectors": 4, "frequency_cm-1": 22, "speed_km_per_s": 3.2, "lifetime_ps": 21, "percent_of_heat": 1.5}, {"branch": 2, "at": "q = (1/15, 0, 1/5)", "equivalent_wavevectors": 4, "frequency_cm-1": 19, "speed_km_per_s": 2.1, "lifetime_ps": 43, "percent_of_heat": 1.5}, {"branch": 1, "at": "q = (1/15, 1/5, 0)", "equivalent_wavevectors": 4, "frequency_cm-1": 12, "speed_km_per_s": 1.6, "lifetime_ps": 72, "percent_of_heat": 1.3}, {"branch": 2, "at": "q = (1/15, 0, 0)", "equivalent_wavevectors": 2, "frequency_cm-1": 11, "speed_km_per_s": 2.0, "lifetime_ps": 71, "percent_of_heat": 1.3}, {"branch": 2, "at": "q = (1/15, 1/5, 0)", "equivalent_wavevectors": 4, "frequency_cm-1": 12, "speed_km_per_s": 1.9, "lifetime_ps": 50, "percent_of_heat": 1.2}], "heat_capacity_weighted_anharmonic_linewidth_percent_of_frequency": 2.0, "cubic_forces_at_classical_thermal_displacements_percent_of_harmonic": 21, "four_phonon_percent_of_heat_carrying_phonons_scattering": 13, "tunnelling_percent_of_conductivity": 5}, "structure": {"cell": {"a": 4.159, "b": 15.771, "c": 10.997}, "sites": [["Cs", "4c", 0, 0.2592, 0.25], ["Gd", "4a", 0, 0, 0], ["Zn", "4c", 0, 0.5407, 0.25], ["Se", "4c", 0, 0.9459, 0.25], ["Se", "8f", 0, 0.38, 0.5608]], "relaxed_in": "r²SCAN+rVV10", "starting_structure": "a measured one from the Crystallography Open Database"}, "ground_state": {"method": "r²SCAN+rVV10", "program": "dft", "energy_above_hull_meV_per_atom": 0, "magnetic_order": "antiferromagnetic"}, "notes_on_the_results": {"notes": ["The forces are those of the antiferromagnetic state that was calculated, at 0 K. Its spins then have less symmetry than the crystal, so the fit averages the force constants over their domains, and misses the harmonic forces by 0.4%. Heat that the spins carry is left out, and so is their scattering of phonons. That scattering would lower the lattice's part, above all where the spins are disordered. In our test at 300 K, MnF₂, MnO and MnTe, and NiO and Fe₂O₃ with a U, came out at 0.7 to 1.4 times their measured conductivities, but Cr₂O₃ at 3.4 times.", "The conductivity would be 15% higher without four-phonon scattering, and 2% lower in the relaxation-time approximation.", "Our own correction for the longest sound waves, which phono3py's mesh samples poorly, gives 9% of the conductivity.", "The grains' walls are taken to scatter every phonon. The conductivity in grains includes 0.08 W/(m K) of tunnelling, which was calculated again with the walls' scattering added to the modes' widths. The values by axis within one grain include tunnelling.", "Tunnelling isn't calculated again for the mean values without four-phonon scattering and with one isotope of each element, but is held at 0.08 W/(m K).", "By the fitted force constants, the lowest optical mode at Γ is 35 cm⁻¹, with 40% of its kinetic energy on Cs, 32% on Gd and 27% on Se (18% on Se2); and the lowest mode of the waves that double the cell, at the zone-boundary point q = (1, 0, 0) ≡ (0, 1, 0), is 19 cm⁻¹, moving the atoms mostly along c, with 45% of its kinetic energy on Se (28% on Se2 and 17% on Se1), 35% on Gd and 13% on Zn. Under 40 cm⁻¹ the fit can be off by tens of cm⁻¹, and can hide a weak instability. A mode can be low because its atoms are heavy, so these shares needn't show which atom is held most loosely.", "A separate calculation of its harmonic spectrum, by frozen waves, found no imaginary mode at its own wavevectors."]}, "run_times": {"this_property": ["Drawing of randomly displaced supercells: 2 s on 4 vCPUs (Intel Xeon).", "r²SCAN+rVV10 single point, 62 runs (spin-polarised): from 50 s (96 atoms, 2 k-points) to 5.0 min (120 atoms, 2×2×2 k-mesh) on 16 vCPUs (AMD EPYC), summing to 1.7 h.", "PBEsol single point (24 atoms, 16 k-points, spin-polarised): 26 s on 4 vCPUs (AMD EPYC).", "PBEsol single point (24 atoms, 60 k-points, spin-polarised): 26 s on 16 vCPUs (AMD EPYC).", "PBEsol relaxation (24 atoms, 16 k-points, spin-polarised, 5 steps): 20 s on 16 vCPUs (AMD EPYC).", "PBEsol single point with band energies, 2 runs (24 atoms, 60 k-points, spin-polarised): 44 s (bands at 21 k-points) and 61 s (bands at 51 k-points) on 16 vCPUs (AMD EPYC).", "PBEsol DFPT permittivity and Born charges with their ground state (24 atoms, 24 k-points, further k-points of its own for the field's response, spin-polarised): 3.4 min on 16 vCPUs (AMD EPYC).", "phono3py and FourPhonon, phonon Boltzmann transport with three-phonon scattering and randomly sampled four-phonon processes, after a fit of force constants to given forces (12 atoms, 750 three-phonon q-points): 3.7 min on 16 vCPUs (AMD EPYC).", "Together these used 30 vCPU-hours."]}}